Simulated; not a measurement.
{"formula": "Ca2GeSiN4", "space_group": "I-4", "property": "band gap under pressure", "method": {"name": "r²SCAN, from cells of slightly less and more volume with the shape and atoms relaxed, at 0 K", "program": "dft", "known_error": "In our tests of r²SCAN on nine mostly stiff crystals without moments, the gap's dE/d ln V was on average 1.0 eV from the measured one and its dE/dP 7 meV per GPa, though a soft crystal's error per GPa can be many times that."}, "notes": ["The remaining notes are on the crystal's structure and ground state.", "The gap in r²SCAN is typically 20 to 30% too narrow, by our tests."], "caution": "Some of these results are doubtful; see the notes after them.", "values": {"gap_slope_with_pressure_meV_per_GPa": null, "gap_slope_with_log_volume_eV": null, "least_direct_gap_slope_with_log_volume_eV": -5.27, "hydrostatic_bulk_modulus_GPa": 124}, "structure": {"cell": {"a": 5.327, "c": 7.068}, "sites": [["Ca", "2a", 0, 0, 0], ["Ca", "2c", 0, 0.5, 0.25], ["Ge", "2b", 0, 0, 0.5], ["Si", "2d", 0, 0.5, 0.75], ["N", "8g", 0.1591, 0.2599, 0.6295]], "relaxed_in": "r²SCAN", "starting_structure": "a calculated one from the Open Quantum Materials Database"}, "ground_state": {"method": "r²SCAN", "program": "dft", "energy_above_hull_meV_per_atom": 16, "band_gap_eV": 4.31, "magnetic_order": "none"}, "notes_on_the_results": {"notes": ["With 2% less and more volume (steps of 0.02 in ln V), and the shape and atoms relaxed, the pressure changes by +2.56 and −2.39 GPa, which is a bulk modulus of 124 GPa. Each 1% of volume changes a by 0.09% and c by 0.81%.", "The r²SCAN gap changes by +104 meV when squeezed and by −124 meV when stretched. Those make no single slope, as the top of the valence bands moves to another k-point when stretched. The squeezed side alone gives a dE/d ln V of −5.20 eV and the stretched side −6.20, and neither counts as a result.", "The least direct gap changes by +104 meV when squeezed and by −107 meV when stretched, so its dE/d ln V is −5.27 eV and its dE/dP is 42.6 meV per GPa.", "The remaining notes are on the crystal's structure and ground state.", "The crystal lies 16 meV per atom above another structure of this formula, one from our own calculations in space group Pc."]}, "run_times": {"this_property": ["r²SCAN relaxation in a fixed cell, 5 runs (8 atoms, 7×7×7 k-mesh): from 7 s (1 step) to 10 s (3 steps) on 16 vCPUs (AMD EPYC), summing to 43 s.", "r²SCAN single point with band energies, 3 runs (8 atoms, 108 k-points, bands at 44 k-points): 8 to 9 s each on 4 vCPUs (AMD EPYC), summing to 26 s.", "Together these used 13 vCPU-minutes."]}}